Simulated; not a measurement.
{"formula": "PdAuF6", "space_group": "P-1", "property": "magnetic ground state among collinear orders", "method": {"name": "r²SCAN", "program": "dft", "known_error": "On insulators without a U in our tests, it told rightly whether a magnet has a net moment or is an antiferromagnet in 124 of 135, missed measured ordered moments by 0.4 μB on average, and gave an order to 9 of 22 that really have none. Its competing phases and elements may have used one too. Put on one zero, their energies agreed within 0.13 meV per atom in nine of ten, but about one magnetic run in fifty ended in another state."}, "notes": ["The moments are spins alone, and a site's is that within a sphere whose radius is about 0.4 of its atom's shortest bond.", "A label such as F2 counts that element's sites, in the structure's order.", "The values with spin–orbit coupling rest on a further run, with no atom moved and the spins started along c. All the others leave it out.", "With spin–orbit coupling a gap in r²SCAN is usually too narrow, so it needn't be nearer the real one than the gap without."], "caution": "Some of these results are doubtful; see the notes after them.", "structure": {"cell": {"a": 5.225, "b": 4.92, "c": 5.384, "alpha": 70.69, "beta": 69.62, "gamma": 59.08}, "sites": [["Pd", "1a", 0, 0, 0], ["Au", "1h", 0.5, 0.5, 0.5], ["F", "2i", 0.072, 0.7392, 0.7569], ["F", "2i", 0.2457, 0.61, 0.2237], ["F", "2i", 0.3549, 0.0493, 0.7775]], "relaxed_in": "r²SCAN", "starting_structure": "a calculated one from the Alexandria database"}, "values": {"magnetic_order": "antiferromagnetic", "kind_of_order_is_decided_in_this_method": true, "net_moment_μB_per_formula_unit": 0.0, "site_moments_μB": {"Pd": [0.11, -0.11], "Au": [0.52, -0.52], "F2": [0.08, -0.08], "F1": [0.08, -0.08]}, "with_spin_orbit": {"sizes_of_spin_moments_μB": {"Au": 0.48}}, "without_it_on_the_same_k_points": {"sizes_of_spin_moments_μB": {"Au": 0.52}}, "list_of_orders": [{"order": "the ground state's order (spins opposed in all of the Au–Au pairs at 4.92 Å, none at 5.01 Å and none at 5.38 Å)", "energy_meV_per_magnetic_atom": -1.7}, {"order": "spins opposed in none of the Au–Au pairs at 4.92 Å, all at 5.01 Å and all at 5.38 Å", "energy_meV_per_magnetic_atom": -0.7}, {"order": "parallel spins", "energy_meV_per_magnetic_atom": 0}, {"order": "spins opposed in all of the Au–Au pairs at 4.92 Å, all at 5.01 Å and all at 5.38 Å", "energy_meV_per_magnetic_atom": 0.8}]}, "ground_state": {"method": "r²SCAN", "program": "dft", "energy_above_hull_meV_per_atom": 53}, "notes_on_the_results": {"notes": ["By their coarse meshes of k-points, the list's energies can be several meV off.", "Started from a learned potential's guess instead, DFT relaxes the crystal into another form, with space group P-1 and 13.82 Å³ per atom, which is 9 meV per atom lower, and which the energy above the hull doesn't count. That form is antiferromagnetic, with moments of up to 0.59 μB within atomic spheres.", "Spins are opposed in all of the Au–Au pairs at 4.92 Å and in none at 5.01 Å. The spins form alternating (110) layers, 4.1 Å apart.", "This is the lowest state found from 14 collinear starts. The list's distances and energies, per Au, are from rougher runs with fewer k-points, on the structure relaxed from parallel spins. With the full k-points, and relaxed only where that promised a gain, this state lies 1.7 meV per Au below parallel spins. Relaxing this order promised next to no gain, so its structure is the one to which the parallel start relaxed. The list leaves out further states, from +0.9 up.", "Without a U, the gap in r²SCAN of a compound with moments on an open d shell can be several times too narrow."]}}